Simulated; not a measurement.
{"formula": "BaCaSn6", "space_group": "P-6m2", "property": "Bader charges", "method": {"name": "r²SCAN, with Bader's analysis of the density", "program": "our DFT code", "known_error": "In our tests on over 100 crystals, our DFT code's and VASP's mean charges of an element differed by 0.01 e in the median, and by about 0.3 e at most, in perchlorates, where our DFT code's match a calculation with all the electrons."}, "notes": ["A Bader charge is not an oxidation state: in a salt it's usually smaller, and in an alloy it also counts how the atoms share the space.", "Our own script averages the atoms' charges, and gives any maximum of the density on a bond between two like atoms of a non-metal or metalloid to those atoms.", "Electrons between the atoms, as in an electride, count as an atom's unless the density has a maximum there.", "The values leave out spin–orbit coupling.", "The remaining notes are on the crystal's structure and ground state.", "r²SCAN puts grey tin, the reference for Sn, about 0.1 eV per atom too far below white tin, the metal (against the real difference in Mehl et al., arXiv:2010.07168). So a metal's formation energy can be about 0.1 eV too high for each Sn atom, as our fit to measured intermetallics also finds, with a wide scatter. That changes its energy above the hull only where elemental Sn is a competing phase."], "values": {"mean_charges_e": {"Ba": 1.18, "Ca": 1.41, "Sn": -0.43}, "mean_basin_volumes_Å3": {"Ba": 27.0, "Ca": 16.7, "Sn": 32.7}}, "structure": {"cell": {"a": 7.13, "c": 5.446}, "sites": [["Ba", "1a", 0, 0, 0], ["Ca", "1d", "1/3", "2/3", 0.5], ["Sn", "3j", 0.5197, 0.4803, 0], ["Sn", "3k", 0.8102, 0.1898, 0.5]], "relaxed_in": "r²SCAN", "starting_structure": "a calculated one from the Alexandria database"}, "ground_state": {"method": "r²SCAN", "program": "our DFT code", "energy_above_hull_meV_per_atom": 97, "magnetic_order": "none"}, "run_times": {"this_property": ["Our DFT code, r²SCAN single point with Bader charges (8 atoms, 441 k-points): 46 s on 4 vCPUs (Intel Xeon)."]}}